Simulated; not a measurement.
{"formula": "UPt3", "space_group": "P6_3/mmc", "property": "Bader charges", "method": {"name": "r²SCAN, with Bader's analysis of the density", "program": "our DFT code", "known_error": "In our tests on over 100 crystals, our DFT code's and VASP's mean charges of an element differed by 0.01 e in the median, and by about 0.3 e at most, in perchlorates, where our DFT code's match a calculation with all the electrons."}, "notes": ["A Bader charge is not an oxidation state: in a salt it's usually smaller, and in an alloy it also counts how the atoms share the space.", "Our own script averages the atoms' charges, and gives any maximum of the density on a bond between two like atoms of a non-metal or metalloid to those atoms.", "Electrons between the atoms, as in an electride, count as an atom's unless the density has a maximum there.", "The values leave out spin–orbit coupling.", "The remaining notes are on the crystal's structure and ground state.", "A partly filled 5f shell has several states in r²SCAN, and a calculation can end in one that is up to 0.1 eV per atom above the lowest, with another gap and another ranking of the magnetic orders. In our tests, r²SCAN's volumes for metals with moments on uranium ran from 4% too small to 7% too large.", "DFT can miss strong correlation in the 5f bands of uranium, so the real states at the Fermi level may be quite different.", "r²SCAN can give a metal moments that are too large, or that the real one lacks, and can choose the wrong order."], "caution": "The crystal's structure or ground state is in some doubt; see the notes after the results.", "structure": {"cell": {"a": 5.773, "c": 4.941}, "sites": [["U", "2c", "1/3", "2/3", 0.25], ["Pt", "6h", 0.8369, 0.6738, 0.25]], "relaxed_in": "r²SCAN", "starting_structure": "a measured one from the Crystallography Open Database"}, "values": {"mean_charges_e": {"U": 1.8, "Pt": -0.6}, "mean_basin_volumes_Å3": {"U": 16.7, "Pt": 18.2}}, "ground_state": {"method": "r²SCAN", "program": "our DFT code", "energy_above_hull_meV_per_atom": 0, "magnetic_order": "ferromagnetic"}, "notes_on_the_results": {"notes": ["The remaining notes are on the crystal's structure and ground state.", "The ground state's moments on uranium are the spins alone, without the orbital moments that spin–orbit coupling brings. The real moments on uranium, and their order, may be quite different, and in many such metals they vanish.", "Spin–orbit coupling takes the ground state's density of states at the Fermi level from 1.11 to 0.88 per eV per atom. So large a change may come from a sharp peak, and is then unreliable."]}, "run_times": {"this_property": ["Our DFT code, r²SCAN single point with Bader charges (8 atoms, 10×10×10 k-mesh, spin-polarised): 1.8 min on 4 vCPUs (AMD EPYC)."]}}